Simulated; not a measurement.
{"formula": "Bi2Ge2Te5", "space_group": "R3m", "property": "Seebeck coefficient against doping and temperature", "of": {"carriers": "holes"}, "method": {"name": "Boltzmann equation at a constant relaxation time, on HSE06's bands with spin–orbit coupling, as our own script fitted them to its levels and r²SCAN's", "program": "The DFT code and BoltzTraP2 26.3.1", "known_error": "In our tests on five undoped semimetals at 300 K, it had the wrong sign in two, and missed the measured coefficients by 8 to 79 μV/K, while it gave another, Fe₂VAl, a false gap of about 1 eV. In later tests with the DFT code on ScAs and WSi₂, whose bands overlap by over 1 eV, it had the right signs, and missed their small coefficients by up to 7 μV/K. In our tests on 16 doped crystals with gaps under 1 eV in r²SCAN, it missed 66 measured coefficients by 20 μV/K in the median, and nine in ten by under 70. Our checks add no k-points between the lines that a note describes, so a value can occasionally be off by several times what they show, above all where many bands cross near an edge, as in a supercell."}, "notes": ["Each mass is that of one parabolic band with as many holes and the same conductivity or Seebeck coefficient. Those are of the holes alone, and count the undoped crystal's own among them.", "The values without an axis are for grains of all orientations side by side.", "While one sign of carrier conducts, the coefficient depends on how the relaxation time changes with energy, and not on its length. The second set of values has scattering in proportion to the density of states, which in doped crystals missed measurements by more, nearly always falling short, and sometimes had the wrong sign. Among undoped semimetals it had the measured sign in CoSi, NbP, NbAs, TaAs and ScAs, but on r²SCAN's bands not in Fe₂VAl.", "Doping only moves the Fermi level in the static crystal's bands, which is crude at 10²¹ per cm³. Phonon drag and polarons are left out, and whether the crystal can be so doped or so heated isn't calculated.", "The remaining notes are on the crystal's structure and ground state.", "Without spin–orbit coupling, the gap in r²SCAN+rVV10 of a compound of Pb, Bi or Po can be far wider than the real one, as it is in PbTe and Bi₂Te₃.", "With spin–orbit coupling a gap in r²SCAN+rVV10 is usually too narrow, so it needn't be nearer the real one than the gap without."], "caution": "Some of these results are doubtful; see the notes after them.", "structure": {"cell": {"a": 4.264, "c": 54.364}, "sites": [["Bi", "3a", 0, 0, 0], ["Bi", "3a", 0, 0, 0.4108], ["Ge", "3a", 0, 0, 0.1944], ["Ge", "3a", 0, 0, 0.5936], ["Te", "3a", 0, 0, 0.1099], ["Te", "3a", 0, 0, 0.2999], ["Te", "3a", 0, 0, 0.5025], ["Te", "3a", 0, 0, 0.7045], ["Te", "3a", 0, 0, 0.9013]], "relaxed_in": "r²SCAN+rVV10", "starting_structure": "a calculated one from the Alexandria database"}, "values": {"net_doping_per_cm3": [1e+18, 1e+19, 1e+20, 1e+21], "seebeck_coefficient_microvolt_per_K": {"300 K": [49, 59, 39, 8], "600 K": [7, 13, 41, 24], "900 K": [-20, -16, 14, 43]}, "seebeck_coefficient_with_scattering_by_density_of_states_microvolt_per_K": {"300 K": [62, 58, 12, -5], "600 K": [50, 49, 29, -24], "900 K": [39, 38, 29, -28]}, "seebeck_coefficient_by_axis_microvolt_per_K": {"a": {"300 K": [52, 62, 39, 10], "600 K": [11, 17, 40, 24], "900 K": [-19, -16, 11, 41]}, "c": {"300 K": [8, 19, 28, -1], "600 K": [-38, -28, 57, 22], "900 K": [-23, -18, 40, 55]}}, "conductivity_over_relaxation_time_1e18_per_ohm_m_s": {"300 K": [5.1, 5.4, 11, 25], "600 K": [8.4, 8.5, 10, 24], "900 K": [12, 12, 12, 23]}, "conductivity_over_relaxation_time_by_axis_1e18_per_ohm_m_s": {"a": {"300 K": [7.0, 7.6, 16, 32], "600 K": [12, 12, 15, 30], "900 K": [16, 16, 16, 29]}, "c": {"300 K": [1.1, 1.2, 1.7, 12], "600 K": [2.0, 1.9, 2.2, 11], "900 K": [3.1, 3.1, 3.3, 11]}}, "undoped_seebeck_coefficient_microvolt_per_K": {"300 K": 47, "600 K": 7, "900 K": -20}, "undoped_seebeck_coefficient_with_scattering_by_density_of_states_microvolt_per_K": {"300 K": 62, "600 K": 50, "900 K": 39}, "undoped_seebeck_coefficient_by_axis_microvolt_per_K": {"a": {"300 K": 51, "600 K": 11, "900 K": -20}, "c": {"300 K": 6, "600 K": -39, "900 K": -24}}, "undoped_conductivity_over_relaxation_time_1e18_per_ohm_m_s": {"300 K": 5.0, "600 K": 8.4, "900 K": 12}, "undoped_conductivity_over_relaxation_time_by_axis_1e18_per_ohm_m_s": {"a": {"300 K": 7.0, "600 K": 12, "900 K": 16}, "c": {"300 K": 1.1, "600 K": 2.0, "900 K": 3.1}}, "undoped_carriers_of_each_sign_per_cm3": {"300 K": 2.1e+19, "600 K": 5.5e+19, "900 K": 1.1e+20}, "fermi_level_below_the_valence_band_top_eV": {"300 K": [0.06, 0.07, 0.14, 0.49], "600 K": [0.07, 0.08, 0.14, 0.48], "900 K": [0.1, 0.1, 0.14, 0.47]}, "conductivity_mass_in_electron_masses": {"300 K": [0.16, 0.16, 0.26, 1.1], "600 K": [0.27, 0.28, 0.35, 1.2], "900 K": [0.41, 0.41, 0.47, 1.2]}, "seebeck_mass_in_electron_masses": {"300 K": [0.41, 0.41, 0.3, 0.26], "600 K": [0.37, 0.36, 0.32, 0.4], "900 K": [0.36, 0.36, 0.35, 0.49]}, "highest_power_factor_over_relaxation_time_1e10_W_per_m_K2_s": {"300 K": 3.2, "600 K": 2.4, "900 K": 4.3}, "doping_at_that_power_factor_per_cm3": {"300 K": 4e+19, "600 K": 6e+20, "900 K": 1e+21}, "seebeck_coefficient_at_that_power_factor_microvolt_per_K": {"300 K": 65, "600 K": 35, "900 K": 43}, "overlap_of_these_bands_eV": 0.06}, "ground_state": {"method": "r²SCAN+rVV10", "program": "dft", "energy_above_hull_meV_per_atom": 48, "magnetic_order": "none"}, "notes_on_the_results": {"notes": ["The bands are r²SCAN's, corrected by a fit to HSE06's own levels at 34 k-points. Near the edges the fit misses a point that is left out of it by about 6 meV, on average.", "The bands have an overlap of 0.06 eV. A narrow gap or an overlap can change much with the method, and these results with it. HSE06 was made self-consistent on a thin k-mesh, which can widen a narrow gap by about 0.05 eV.", "The sums count the calculated bands' states within 1.2 eV of the band edges, with BoltzTraP2's limit on the Fermi function's argument (fd._FD_XMAX) set to 60. For the second set, our script finds the mean squared velocity at each energy in bins of 0.005 meV, on up to eight randomly shifted k-meshes.", "BoltzTraP2 interpolated the bands from 2,425 k-points that symmetry leaves distinct, and misses further points near the edges by about 1 meV. The crystal's lattice planes lie up to 18.1 Å apart, so each k-point near a band edge was put on a line of 16 across the zone, at right angles to those planes. As a check, the sums were repeated with lines of half as many, and with a Fourier series that is smoother from one line to the next, and on a coarser mesh of the interpolated bands, each time with other random shifts. That changes the given tables of Seebeck coefficients and conductivities by 4% or less, with a coefficient's size taken as at least 86 μV/K and at most 500.", "The undoped crystal's own electrons and holes change the coefficient by 10 μV/K or more up to 10¹⁹ per cm³ at 300 K, up to 10²⁰ at 600 K and up to 10²⁰ at 900 K, and the second set's often at heavier doping and lower temperature too. Those values, of which some even have their sign reversed, hang on the overlap, and on giving electrons and holes the same relaxation time.", "The undoped values hang on the overlap, and the coefficient above all on the assumption that electrons and holes have the same relaxation time. At 900 K the two sets disagree even in its sign, so the bands alone don't settle it.", "The highest power factor is sought among the dopings of 10¹⁷ to 10²¹ per cm³ that give the coefficient the carriers' own sign, and leave the Fermi level within 0.5 eV of the overlap. At 900 K it is still rising at one of those limits. At 300, 600 and 900 K its coefficient is under 100 μV/K in size, so the carriers' own conduction of heat would leave a poor thermoelectric.", "The remaining notes are on the crystal's structure and ground state.", "Another structure of this formula, one from the Materials Project in space group P-3m1, lies 12 meV per atom below the crystal."]}, "run_times": {"this_property": ["r²SCAN single point, 2 runs (9 atoms): 9 s (49 k-points) and 14 s (169 k-points) on 4 vCPUs (AMD EPYC).", "r²SCAN single point with band energies, 4 runs (9 atoms, 100 k-points): from 13 s (bands at 12 k-points) to 28 s (bands at 57 k-points) on 4 vCPUs (AMD EPYC), summing to 92 s.", "r²SCAN+SOC single point with band energies, 28 runs (9 atoms, 100 k-points): from 19 s (bands at 4 k-points) to 8.2 min (bands at 99 k-points) on 16 vCPUs, summing to 54 min.", "Gaussian-process model of a hybrid's correction to the bands, 3 runs: 2 to 4 s each on 4 vCPUs, summing to 9 s.", "HSE06+SOC single point with band energies, 2 runs (9 atoms, 16 k-points, light settings): 3.0 min (bands at 12 k-points) and 6.5 min (bands at 18 k-points) on 16 vCPUs (AMD EPYC).", "BoltzTraP2, band interpolation and Boltzmann transport, 4 runs (9 atoms, 16 bands): from 57 s (1,221 irreducible k-points) to 1.9 min (2,425 irreducible k-points) on 4 vCPUs (AMD EPYC), summing to 5.6 min.", "Together these used 17 vCPU-hours."]}}